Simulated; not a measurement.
{"formula": "K2ThF6", "space_group": "P-62m", "property": "lattice thermal conductivity", "of": {"temperature_K": 300}, "method": {"name": "the phonons' Boltzmann equation with three-phonon, four-phonon and isotope scattering, and wave-like tunnelling between branches, on forces from r²SCAN", "program": "The DFT code, phono3py 4.13 and FourPhonon 1.3, with our own scripts for the force constants", "known_error": "In our test of r²SCAN near 300 K on 7 crystals with such strongly damped phonons, it was typically a factor of 1.4 from the measured value, and mostly too low."}, "notes": ["The crystal is taken as perfectly ordered, and any mixing of its elements on one kind of site, as in a solid solution, would usually lower the conductivity, and greatly if their masses differ widely.", "The conductivity is a mean over directions, for the perfect lattice as it is at 0 K, whether or not that survives to this temperature.", "The force constants were fitted to the forces in 100 randomly displaced supercells, with Born charges found by perturbation theory with r²SCAN.", "The strongest bonds set the cubic forces' share, which says little of a loosely held atom.", "The carriers' medians are weighted by the heat that each mode carries, and that of the free path needn't be the product of the other two. These medians follow whichever modes still carry the heat, so more scattering can raise them.", "The carriers' speed along a direction is only its part that way, and the figures that name no direction are of the mean.", "Branches are counted from the lowest at each wavevector.", "The phonons' mesh has 1,053 wavevectors, and a listed mode's share of the heat is that of all its equivalent wavevectors together. The modes nearest Γ also stand for the longer waves that the mesh misses, so their shares, and those of the lowest frequencies, depend on the mesh. The four-phonon rates are sampled at random, so the lifetime and share of a mode that is scattered mostly that way can be far off.", "Tunnelling between branches is in the conductivity, and is left out of the shares of the heat and of the medians.", "An element's sites are numbered in the order in which the structure lists them.", "Wavevectors q are in the reciprocal axes of the conventional cell.", "The vibrations are calculated without spin–orbit coupling, which can shift them with such heavy atoms.", "The remaining notes are on the crystal's structure and ground state.", "The gap of a halide in r²SCAN is typically 25 to 35% too narrow, by our tests."], "caution": "Some of these results are doubtful; see the notes after them.", "values": {"conductivity_W_per_m_K": 1.7, "conductivity_by_axis_W_per_m_K": {"a": 1.2, "b": 1.2, "c": 2.7}, "isotopically_pure_conductivity_W_per_m_K": 1.7, "conductivity_in_100_nm_grains_W_per_m_K": 1.5, "conductivity_by_axis_within_one_100_nm_grain_W_per_m_K": {"a": 1.0, "b": 1.0, "c": 2.4}, "frequency_below_which_heat_is_carried_in_100_nm_grains_cm-1": {"50%": 55, "90%": 275}, "percent_of_heat_by_the_lowest_three_branches_in_100_nm_grains": 66, "lattice_thermal_diffusivity_mm2_per_s": 0.73, "isochoric_heat_capacity_MJ_per_m3_K": 2.36, "heat_carriers": {"median_free_path_nm": 7.6, "median_speed_km_per_s": 2.4, "median_lifetime_ps": 3.2, "percent_of_heat_capacity_that_carries_half_the_heat": 1.4}, "heat_carriers_along_the_best_direction": {"median_speed_km_per_s": 2.3, "median_lifetime_ps": 2.2, "percent_of_heat_capacity_that_carries_half_the_heat": 1.4}, "heat_carriers_along_the_worst_direction": {"median_speed_km_per_s": 1.6, "median_lifetime_ps": 5.9, "percent_of_heat_capacity_that_carries_half_the_heat": 0.34}, "frequency_below_which_heat_is_carried_cm-1": {"50%": 48, "90%": 228}, "percent_of_heat_by_frequency_cm-1": {"0 to 50": 51, "50 to 100": 24, "100 to 150": 9, "150 to 200": 3, "200 to 250": 3, "250 to 300": 2, "300 to 350": 3, "over 350": 4}, "percent_of_heat_by_branch": {"1": 14, "2": 29, "3": 28, "4": 3, "5": 4, "6": 5, "7 to 27": 18}, "modes_that_carry_the_most_heat": [{"branch": 3, "at": "q = (1/9, 0, 0)", "equivalent_wavevectors": 6, "frequency_cm-1": 25, "speed_km_per_s": 3.6, "lifetime_ps": 27, "percent_of_heat": 7.1}, {"branch": 3, "at": "q = (1/9, 0, 1/13)", "equivalent_wavevectors": 12, "frequency_cm-1": 38, "speed_km_per_s": 4.5, "lifetime_ps": 7.5, "percent_of_heat": 5.4}, {"branch": 2, "at": "q = (1/9, 0, 1/13)", "equivalent_wavevectors": 12, "frequency_cm-1": 25, "speed_km_per_s": 2.6, "lifetime_ps": 21, "percent_of_heat": 5.2}, {"branch": 3, "at": "q = (0, 0, 1/13)", "equivalent_wavevectors": 2, "frequency_cm-1": 34, "speed_km_per_s": 5.0, "lifetime_ps": 23, "percent_of_heat": 4.3}, {"branch": 2, "at": "q = (1/9, 0, 0)", "equivalent_wavevectors": 6, "frequency_cm-1": 12, "speed_km_per_s": 1.9, "lifetime_ps": 39, "percent_of_heat": 2.8}, {"branch": 2, "at": "q = (1/9, 1/9, 1/13)", "equivalent_wavevectors": 12, "frequency_cm-1": 35, "speed_km_per_s": 2.6, "lifetime_ps": 11, "percent_of_heat": 2.2}, {"branch": 2, "at": "q = (2/9, 1/9, 1/13)", "equivalent_wavevectors": 24, "frequency_cm-1": 43, "speed_km_per_s": 3.0, "lifetime_ps": 4.5, "percent_of_heat": 2.1}, {"branch": 2, "at": "q = (2/9, 0, 1/13)", "equivalent_wavevectors": 12, "frequency_cm-1": 37, "speed_km_per_s": 2.7, "lifetime_ps": 8.1, "percent_of_heat": 1.7}], "heat_capacity_weighted_anharmonic_linewidth_percent_of_frequency": 5.3, "cubic_forces_at_classical_thermal_displacements_percent_of_harmonic": 20, "four_phonon_percent_of_heat_carrying_phonons_scattering": 19, "tunnelling_percent_of_conductivity": 15}, "structure": {"cell": {"a": 6.56, "c": 3.819}, "sites": [["K", "2c", "1/3", "2/3", 0], ["Th", "1b", 0, 0, 0.5], ["F", "3f", 0.2298, 0, 0], ["F", "3g", 0.6506, 0, 0.5]], "relaxed_in": "r²SCAN", "starting_structure": "a calculated one from the Materials Project"}, "ground_state": {"method": "r²SCAN", "program": "dft", "energy_above_hull_meV_per_atom": 0, "magnetic_order": "none"}, "notes_on_the_results": {"notes": ["The conductivity would be 23% higher without four-phonon scattering, and unchanged in the relaxation-time approximation.", "Our own correction for the longest sound waves, which phono3py's mesh samples poorly, gives 10% of the conductivity.", "The grains' walls are taken to scatter every phonon. The conductivity in grains includes 0.26 W/(m K) of tunnelling, which was calculated again with the walls' scattering added to the modes' widths. The values by axis within one grain include tunnelling.", "Tunnelling isn't calculated again for the mean values without four-phonon scattering and with one isotope of each element, but is held at 0.26 W/(m K).", "By the fitted force constants, the lowest optical mode at Γ is 68 cm⁻¹, moving the atoms mostly along c, with 100% of its kinetic energy on K; and the lowest mode of the waves that double the cell, at M, is 39 cm⁻¹, moving the atoms mostly along c, with 69% of its kinetic energy on Th and 25% on F (14% on F1 and 11% on F2). Under 40 cm⁻¹ the fit can be off by tens of cm⁻¹, and can hide a weak instability. A mode can be low because its atoms are heavy, so these shares needn't show which atom is held most loosely.", "At 300 K its phonons are strongly damped. Heat then also shifts their frequencies, which is left out, and can change the value by a third or more.", "A separate calculation of its harmonic spectrum, by frozen waves, found no imaginary mode at its own wavevectors.", "The remaining notes are on the crystal's structure and ground state.", "Learned potentials relaxed some other structures of this formula and put them higher, and DFT didn't calculate them, so one may still be lower."]}, "run_times": {"this_property": ["Drawing of randomly displaced supercells: 2 s on 4 vCPUs (AMD EPYC).", "r²SCAN single point, 102 runs: from 9 s (27 atoms, 2×2×2 k-mesh) to 27 s (45 atoms, 2×2×2 k-mesh) on 4 vCPUs (AMD EPYC), summing to 27 min.", "r²SCAN single point, 2 runs (45 atoms, 9 k-points): 10 s each on 16 vCPUs (AMD EPYC).", "r²SCAN DFPT permittivity and Born charges with their ground state (9 atoms, 96 k-points, further k-points of its own for the field's response): 14 s on 4 vCPUs (AMD EPYC).", "phono3py and FourPhonon, phonon Boltzmann transport with three-phonon scattering and randomly sampled four-phonon processes, after a fit of force constants to given forces (9 atoms, 1,053 three-phonon q-points): 3.4 min on 16 vCPUs (AMD EPYC).", "Together these used 2.8 vCPU-hours."]}}